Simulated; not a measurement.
{"formula": "CuMnFeS4", "space_group": "P4_122", "property": "magnetic moments under pressure", "method": {"name": "r²SCAN, from cells of slightly less and more volume with the shape and atoms relaxed, at 0 K", "program": "dft", "known_error": "In our tests of r²SCAN on three strongly magnetic metals, the net moment's fall with pressure was within 12% of the measured one in two of them, but three times too small in YFe₂, and in 29 crystals whose d ln m/d ln V was 1 or more, another meta-GGA found no magnetic order in half, and typically differed by a factor of two in the rest."}, "notes": ["The remaining notes are on the crystal's structure and ground state.", "r²SCAN can give a metal moments that are too large, or that the real one lacks, and can choose the wrong order."], "caution": "The crystal's structure or ground state is in some doubt; see the notes after the results.", "structure": {"cell": {"a": 6.967, "c": 9.844}, "sites": [["Cu", "4c", 0.2452, 0.2452, 0.375], ["Mn", "4a", 0, 0.2499, 0], ["Fe", "4b", 0.5, 0.2572, 0], ["S", "8d", 0.0147, 0.2461, 0.7613], ["S", "8d", 0.2445, 0.4854, 0.9978]], "relaxed_in": "r²SCAN", "starting_structure": "a calculated one from the Open Quantum Materials Database"}, "values": {"log_moment_slope_with_log_volume": 0.67, "hydrostatic_bulk_modulus_GPa": 87.1}, "ground_state": {"method": "r²SCAN", "program": "dft", "energy_above_hull_meV_per_atom": 46, "magnetic_order": "antiferromagnetic", "kind_of_order_is_decided_in_this_method": false}, "notes_on_the_results": {"notes": ["With 2% less and more volume (steps of 0.02 in ln V), and the shape and atoms relaxed, in the same magnetic order, the pressure changes by +1.81 and −1.67 GPa, which is a bulk modulus of 87.1 GPa. Each 1% of volume changes a by 0.34% and c by 0.31%.", "The integral of the spin density's size, which is 1.09 μB per atom, changes by −1.37% when squeezed and by +1.31% when stretched, so d ln m/d ln V is 0.67.", "The remaining notes are on the crystal's structure and ground state.", "The magnetic order is undecided, since the lowest states are too close to rank with confidence.", "The ground state's bands, in r²SCAN, touch or overlap only slightly, and that functional can close a real gap."]}, "run_times": {"this_property": ["r²SCAN relaxation in a fixed cell, 5 runs (28 atoms, 245 k-points, spin-polarised): from 1.9 min (2 steps) to 6.0 min (4 steps) on 16 vCPUs (Intel Xeon), summing to 17 min."]}}